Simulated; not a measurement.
{"formula": "Ta3SBr7", "space_group": "Cm", "property": "point defect", "of": {"defect": "Se on Br's site", "site": ["Br", "4b", 0.1819, 0.2534, 0.2686]}, "method": {"name": "HSE06 supercell at one k-point, with the atoms held where r²SCAN+rVV10 left them after a search in PBEsol, and corrected for its size", "program": "VASP 6.6.1, with our DFT code for the band gap and the permittivities, and pydefect 0.10.1 for the correction"}, "notes": ["Charges from +1 to −1 were calculated, in a supercell of 55 atoms whose images lie 11.3 Å apart. There, at one mean-value k-point, away from Γ, VASP relaxed ten defect structures with PBEsol, and then, with r²SCAN+rVV10, the best at each charge that the defect held. A relaxation stops, often at its first step in the second functional, once it is predicted to gain under 4 meV more in the first or 8 meV in the second, and that gain is counted. One that runs out of steps may have up to 50 meV left. The size correction (after Kumagai and Oba) uses a static permittivity of 4.7 to 8.7 by axis. Of three sites it is on the one that is lowest at a charge of −1, by 0.00 and 0.51 eV in PBEsol. Its other charges were started only there, and on another site its levels may differ. Of the five sites that Br has, only three were calculated.", "VASP then ran HSE06 on three of the defect's structures and on the perfect cell, with the atoms held. Those are the states that were stable in r²SCAN or might become so, and the hybrid hasn't tested any other charge. The valence-band top is the perfect cell's highest level, moved by r²SCAN's step from its k-point to the true top, and the gap of 1.6 eV is HSE06's by our DFT code. These values leave out spin–orbit coupling, which hardly changes the ground state's gap.", "Only the nearest neighbours are listed, so longer bonds may be left out."], "caution": "The crystal's structure or ground state is in some doubt; see the notes after the results.", "structure": {"cell": {"a": 12.271, "b": 7.081, "c": 8.775, "beta": 133.88}, "sites": [["Ta", "2a", 0, 0, 0], ["Ta", "4b", 0.2015, 0.2007, 0.0014], ["S", "2a", -0.0016, 0, 0.7253], ["Br", "2a", 0.4367, 0, 0.2709], ["Br", "2a", 0.5209, 0, 0.7766], ["Br", "2a", 0.91, 0, 0.2203], ["Br", "4b", 0.1819, 0.2534, 0.2686], ["Br", "4b", 0.2736, 0.2463, 0.7758]], "relaxed_in": "r²SCAN+rVV10", "starting_structure": "a calculated one from the Materials Project"}, "values": {"host_band_gap_eV": 1.58, "stable_charges": [0, -1], "transition_levels": [{"charges": "0/-1", "above_valence_band_eV": 0.96, "below_conduction_band_eV": 0.62}]}, "ground_state": {"method": "r²SCAN+rVV10", "program": "our DFT code", "energy_above_hull_meV_per_atom": 0, "magnetic_order": "none"}, "notes_on_the_results": {"notes": ["As the Fermi level rises through the gap, the defect's charge goes from 0 to −1. (0/−1) lies 0.96 eV above the valence-band top and 0.62 eV below the conduction-band bottom. No positive state was found to be stable in the gap (though the crossing (+1/0) lies only 0.16 eV inside the valence band).", "Counting from the valence-band top, the study from r²SCAN+rVV10's energies, in the same gap, has (+1/0) at 0.03 eV; (0/−1) at 0.93 eV.", "At a charge of −1, it has 2 Ta at 2.45 Å, where Br had 2 Ta at 2.54 Å. At a charge of 0, with one unpaired electron and 83% of the atoms' spin on two Ta, it has 2 Ta at 2.45 Å, where Br had 2 Ta at 2.54 Å.", "The remaining notes are on the crystal's structure and ground state.", "At its size, the gap in r²SCAN+rVV10 is typically 20 to 40% too narrow, by our tests, and can be under half the real one."], "on_the_method": {"known_error": "Only two deep acceptors' levels were checked, which were 0.06 and 0.13 eV deeper than measured."}}, "run_times": {"this_property": ["Our DFT code, r²SCAN single point, 2 runs (11 atoms): 7 s (32 k-points) and 19 s (162 k-points) on 4 vCPUs (AMD EPYC).", "Our DFT code, r²SCAN single point with band energies (11 atoms, 32 k-points, bands at 77 k-points): 11 s on 16 vCPUs (AMD EPYC).", "Our DFT code, r²SCAN single point with band energies, 2 runs (11 atoms, 32 k-points): 10 s (bands at 15 k-points) and 14 s (bands at 31 k-points) on 4 vCPUs (AMD EPYC).", "Our DFT code, HSE06 single point with band energies (11 atoms, 4×4×4 k-mesh, bands at 3 k-points): 2.9 min on 16 vCPUs (Intel Xeon).", "Our DFT code, r²SCAN single point with band energies (11 atoms, 4×4×4 k-mesh, bands at 4 k-points): 16 s on 4 vCPUs (Intel Xeon).", "Our DFT code, r²SCAN DFPT Γ-point phonons, permittivity and Born charges with their ground state (11 atoms, 100 k-points, further k-points of its own for the field's response): 1.9 min on 16 vCPUs (Intel Xeon).", "pydefect, finite-size charge corrections, 12 runs: 2 to 4 s each on 4 vCPUs (AMD EPYC), summing to 34 s.", "Its runs, timed or not, include those on the perfect crystal, and the semilocal search for the defect's structures."]}}